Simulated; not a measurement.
{"formula": "SrYAgTe2S", "space_group": "Cmcm", "property": "spin–orbit splittings at the band edges", "method": {"name": "r²SCAN with spin–orbit coupling", "program": "dft", "known_error": "In our tests on 11 semiconductors with no atom heavier than tellurium, r²SCAN's split-off energies were typically 5% under the measured ones (in Carrier and Wei, arXiv:cond-mat/0403409), while its gaps are usually too narrow, and its spin splittings have had only one test against measurement (Sakano et al., arXiv:1205.3005)."}, "notes": ["The bands, and so the gap, were made self-consistent with spin–orbit coupling, with no atom moved.", "The crystal has an inversion, which with time reversal keeps every level twofold, so no band's spins are split.", "Coordinates of k are in the reciprocal axes of the conventional cell.", "The remaining notes are on the crystal's structure and ground state.", "r²SCAN+rVV10 puts Cu's and Ag's filled d levels too high, so such a compound's gap is typically 0.6 to 1.1 eV too narrow, and can close.", "With spin–orbit coupling a gap in r²SCAN+rVV10 is usually too narrow, so it needn't be nearer the real one than the gap without."], "caution": "Some of these results are doubtful; see the notes after them.", "structure": {"cell": {"a": 4.334, "b": 14.421, "c": 10.567}, "sites": [["Ag", "4c", 0, 0.4815, 0.25], ["Sr", "4c", 0, 0.7283, 0.25], ["Y", "4a", 0, 0, 0], ["Te", "8f", 0, 0.353, 0.0559], ["S", "4c", 0, 0.0768, 0.25]], "relaxed_in": "r²SCAN+rVV10", "starting_structure": "a calculated one from the Open Quantum Materials Database"}, "values": {"r²SCAN_gap_without_the_coupling_eV": 1.22, "r²SCAN_gap_with_the_coupling_eV": 1.06, "valence_top_at": "Γ", "conduction_bottom_at": "zone-boundary point k = (0, 1, 0)", "valence_spin_splitting_meV": 0, "valence_spin_splitting_coefficient_α_eV_Å": 0, "conduction_spin_splitting_meV": 0, "conduction_spin_splitting_coefficient_α_eV_Å": 0}, "ground_state": {"method": "r²SCAN+rVV10", "program": "dft", "energy_above_hull_meV_per_atom": 55, "magnetic_order": "none"}, "notes_on_the_results": {"notes": ["Without the coupling, the valence edge at Γ has three levels within 211 meV. With it, the second pair of levels there lies 84 meV lower than the first, and the third 325 meV lower. The closest fit to one threefold level has a split-off energy of 213 meV. That doesn't count as a value, since without the coupling another level lies only 22 meV beyond them, and may be among those pairs.", "Without the coupling, the conduction edge isn't a threefold level that lies clear of the other bands, so it gets no split-off energy."]}, "run_times": {"this_property": ["r²SCAN single point, 2 runs (12 atoms): 13 s (48 k-points) and 17 s (120 k-points) on 4 vCPUs (AMD EPYC).", "r²SCAN single point with band energies (12 atoms, 48 k-points, bands at 52 k-points): 10 s on 16 vCPUs (AMD EPYC).", "r²SCAN single point with band energies (12 atoms, 48 k-points, bands at 13 k-points): 12 s on 4 vCPUs (AMD EPYC).", "r²SCAN+SOC single point with band energies (12 atoms, 48 k-points, with a search for the band edges over many further k-points): 18 s on 16 vCPUs (AMD EPYC).", "Together these used 10 vCPU-minutes."]}}